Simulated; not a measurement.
{"formula": "ScRuSn", "space_group": "Cmcm", "property": "plasma frequency and Fermi velocity", "method": {"name": "r²SCAN", "program": "The DFT code and BoltzTraP2 26.3.1", "known_error": "In our tests on 28 metals, its plasma frequencies missed the measured ones by 13% in the median and were mostly too high, most of all in the magnets Fe and FeSn, at 1.7 and 2.6 times the measured."}, "notes": ["BoltzTraP2 interpolated the bands from 288 irreducible k-points. The sums over the Fermi surface are at 300 K, without spin–orbit coupling. The plasma frequency is Drude's, unscreened. All electrons are taken to have one mean free path λ, which isn't calculated. Correlations that make electrons heavier are left out."], "caution": "The crystal's structure or ground state is in some doubt; see the notes after the results.", "values": {"plasma_frequency_eV": 3.85, "rms_fermi_velocity_1e5_m_per_s": 4.6, "resistivity_times_mean_free_path_1e-16_ohm_m2": 16.2, "lowest_plasma_frequency_eV": 3.61, "highest_plasma_frequency_eV": 4.1, "resistivity_times_mean_free_path_along_best_axis_1e-16_ohm_m2": 15.1, "resistivity_times_mean_free_path_along_worst_axis_1e-16_ohm_m2": 17.0}, "structure": {"cell": {"a": 4.359, "b": 11.959, "c": 4.411}, "sites": [["Sc", "4c", 0, 0.1099, 0.25], ["Ru", "4c", 0, 0.7547, 0.25], ["Sn", "4c", 0, 0.3851, 0.25]], "relaxed_in": "r²SCAN", "starting_structure": "a calculated one from the Alexandria database"}, "ground_state": {"method": "r²SCAN", "program": "dft", "energy_above_hull_meV_per_atom": 92, "magnetic_order": "none"}, "notes_on_the_results": {"notes": ["The plasma frequency is 4.10 eV along a, 3.82 along b and 3.61 along c, with a root mean square of 3.85. On their own k-mesh, these sums have 0.51 states per eV and atom at the Fermi level.", "The resistivity times λ is 15.1 × 10⁻¹⁶ Ω m² along a, 16.7 along b and 17.0 along c, with a harmonic mean of 16.2.", "The remaining notes are on the crystal's structure and ground state.", "The crystal lies 92 meV per atom above another structure of this formula, one from OQMD in space group I4/mmm."]}, "run_times": {"this_property": ["r²SCAN single point with band energies (6 atoms, 400 k-points, bands at 132 k-points): 13 s on 4 vCPUs (Intel Xeon).", "r²SCAN single point with band energies, 2 runs (6 atoms, 400 k-points): 12 s (bands at 320 k-points) and 15 s (bands at 288 k-points) on 16 vCPUs (Intel Xeon).", "BoltzTraP2, band interpolation and Boltzmann transport, 2 runs (6 atoms, 6 bands): 5 s (132 irreducible k-points) and 5 s (288 irreducible k-points) on 4 vCPUs (Intel Xeon).", "Together these used 8.7 vCPU-minutes."]}}